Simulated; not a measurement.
{"formula": "H2O", "space_group": "Cmc2_1", "property": "spin–orbit splittings at the band edges", "method": {"name": "r²SCAN with spin–orbit coupling", "program": "dft", "known_error": "In our tests on 11 semiconductors with no atom heavier than tellurium, r²SCAN's split-off energies were typically 5% under the measured ones (in Carrier and Wei, arXiv:cond-mat/0403409), while its gaps are usually too narrow, and its spin splittings have had only one test against measurement (Sakano et al., arXiv:1205.3005)."}, "notes": ["The bands, and so the gap, were made self-consistent with spin–orbit coupling, with no atom moved.", "Coordinates of k are in the reciprocal axes of the conventional cell.", "The remaining notes are on the crystal's structure and ground state.", "In a crystal of molecules, the gap in r²SCAN+rVV10 was typically 35 to 45% narrower than by G₀W₀ in our tests."], "values": {"r²SCAN_gap_without_the_coupling_eV": 6.18, "r²SCAN_gap_with_the_coupling_eV": 6.18, "valence_top_at": "near k = (0.25, 1, 0)", "conduction_bottom_at": "Γ", "valence_spin_splitting_meV": 1, "conduction_spin_splitting_meV": 0, "conduction_spin_splitting_coefficient_α_eV_Å": "under 0.05"}, "measured": ["Measured on H2O (ice, P63/mmc): optical gap 7.4 eV (ultraviolet absorption edge)."], "structure": {"cell": {"a": 4.372, "b": 7.642, "c": 7.105}, "sites": [["H", "4a", 0, 0.037, 0], ["H", "4a", 0, 0.1617, 0.179], ["H", "8b", 0.1812, 0.2354, 0.4629], ["O", "4a", 0, 0.1612, 0.0397], ["O", "4a", 0, 0.1706, 0.4169]], "relaxed_in": "r²SCAN+rVV10", "starting_structure": "a measured one, of the deuterated compound, from the Crystallography Open Database"}, "ground_state": {"method": "r²SCAN+rVV10", "program": "dft", "energy_above_hull_meV_per_atom": 0, "magnetic_order": "none"}, "notes_on_the_results": {"notes": ["Without the coupling, neither edge is a threefold level that lies clear of the other bands, so no split-off energy is given.", "Spins at the valence edge: the band's two branches lie 1.1 meV apart. The edge is a valley away from the k-points at which time reversal makes them meet, so it has no linear coefficient.", "Spins at the conduction edge: the band's two branches lie within 1 meV of each other. Near Γ they have no splitting that is linear in k, or one with a coefficient under 0.05 eV Å.", "The remaining notes are on the crystal's structure and ground state.", "Its volume ends 8% smaller than in the measured structure from which it began. The calculation leaves out thermal and zero-point expansion."]}, "run_times": {"this_property": ["r²SCAN single point, 2 runs (12 atoms): 6 s (108 k-points) and 11 s (400 k-points) on 4 vCPUs (AMD EPYC).", "r²SCAN single point with band energies, 2 runs (12 atoms, 108 k-points): 7 s (bands at 11 k-points) and 8 s (bands at 107 k-points) on 4 vCPUs (AMD EPYC).", "r²SCAN+SOC single point with band energies (12 atoms, 108 k-points, with a search for the band edges over many further k-points): 8 s on 16 vCPUs (AMD EPYC).", "Together these used 4.3 vCPU-minutes."]}}